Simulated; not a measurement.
{"series": "exchange with a surface group, as the crystal changes (reaction: GeH₄(g) + H* → GeH₃* + H₂(g); face: (111); cover of the other sites: H)", "what_changes": "the crystal", "about": "These values are gathered from the members' own records, and the series may have further members that aren't given here. A pair of members is compared in the methods that have both. The methods disagree on it if two put it in opposite orders, each by more than any stated margin, and it's otherwise too close to tell if one is within that margin. Signs are counted likewise. A percentage is null where the mean size is within the margin. Agreement between methods doesn't show that they're right.", "quantities": [{"quantity": "the largest rise on the whole way from the reactants to the products, any desorption included, in eV", "methods_and_checks": [{"for": ["Ge, at a surface Ge atom"], "about": "Plane-wave PAW DFT on slabs in the DFT code, with no zero-point terms. A learned potential proposed the structures, r²SCAN+rVV10 converged them, and any other method is a single point on those. This sort of step hasn't been checked against measurements. Where 17 of our saddles' energies from the gas were set against experiments, mostly for small molecules on silicon and metals, r²SCAN+rVV10 was off by 0.38 eV on average (70% of their mean size), and too low in 16. On the same structures the error was 0.30 eV (55%) in rev-vdW-DF2, 0.28 eV (51%) in RPBE. RPBE has no dispersion term, so can put a state that dispersion binds, as it does a large adsorbed molecule, far too high. The methods' agreement is therefore also counted without it. A value “on a cluster” is a hybrid's on the slab, corrected to the named method on a cluster that is cut from it, and so isn't independent of that hybrid's."}, {"for": ["Si, at a surface Si atom"], "about": "Plane-wave PAW DFT on slabs in the DFT code, with no zero-point terms. A learned potential proposed the structures, r²SCAN+rVV10 converged them, and any other method is a single point on those. This sort of step hasn't been checked against measurements. Where 17 of our saddles' energies from the gas were set against experiments, mostly for small molecules on silicon and metals, r²SCAN+rVV10 was off by 0.38 eV on average (70% of their mean size), and too low in 16. On the same structures the error was 0.30 eV (55%) in rev-vdW-DF2, 0.28 eV (51%) in RPBE. RPBE has no dispersion term, so can put a state that dispersion binds, as it does a large adsorbed molecule, far too high. The methods' agreement is therefore also counted without it."}], "members": [{"member": "Ge, at a surface Ge atom", "r²SCAN+rVV10": 2.07, "CCSD(T) on a cluster": 2.22, "HSE06-D3(BJ)": 2.14, "rev-vdW-DF2": 1.94, "RPBE": 2.08, "ωB97M-V": 2.25}, {"member": "Si, at a surface Si atom", "note": "Its own record lists a doubt. One of its bonds parts where no saddle was located, so its value may be too low.", "r²SCAN+rVV10": 2.08, "HSE06-D3(BJ)": 2.16, "rev-vdW-DF2": 1.93, "RPBE": 2.07, "ωB97M-V": 2.26}], "agreement": {"margin": 0.03, "all methods but CCSD(T) on a cluster and RPBE": {"on_each_member's_sign": {"agree": 2, "disagree": 0}, "on_each_pair's_order": {"agree": 0, "disagree": 0, "too_close_to_tell": 1}}, "all methods": {"on_each_member's_sign": {"agree": 2, "disagree": 0}, "on_each_pair's_order": {"agree": 0, "disagree": 0, "too_close_to_tell": 1}}, "HSE06-D3(BJ) against r²SCAN+rVV10": {"on_each_member's_sign": {"agree": 2, "disagree": 0}, "on_each_pair's_order": {"agree": 0, "disagree": 0, "too_close_to_tell": 1}, "mean_difference": 0.075, "mean_absolute_difference_as_percent_of_the_mean_size": 3.6, "mean_absolute_difference_in_changes_between_members_as_percent_of_their_mean_size": null}, "rev-vdW-DF2 against r²SCAN+rVV10": {"on_each_member's_sign": {"agree": 2, "disagree": 0}, "on_each_pair's_order": {"agree": 0, "disagree": 0, "too_close_to_tell": 1}, "mean_difference": -0.14, "mean_absolute_difference_as_percent_of_the_mean_size": 6.7, "mean_absolute_difference_in_changes_between_members_as_percent_of_their_mean_size": null}, "ωB97M-V against r²SCAN+rVV10": {"on_each_member's_sign": {"agree": 2, "disagree": 0}, "on_each_pair's_order": {"agree": 0, "disagree": 0, "too_close_to_tell": 1}, "mean_difference": 0.18, "mean_absolute_difference_as_percent_of_the_mean_size": 8.7, "mean_absolute_difference_in_changes_between_members_as_percent_of_their_mean_size": null}, "RPBE against r²SCAN+rVV10": {"on_each_member's_sign": {"agree": 2, "disagree": 0}, "on_each_pair's_order": {"agree": 0, "disagree": 0, "too_close_to_tell": 1}, "mean_difference": 0.0, "mean_absolute_difference_as_percent_of_the_mean_size": 0.5, "mean_absolute_difference_in_changes_between_members_as_percent_of_their_mean_size": null}}}, {"quantity": "the adsorption energy, in eV", "methods_and_checks": [{"for": ["Ge, at a surface Ge atom"], "about": "Plane-wave PAW DFT on slabs in the DFT code, with no zero-point terms. A learned potential proposed the structures, r²SCAN+rVV10 converged them, and any other method is a single point on those. This sort of step hasn't been checked against measurements. Where 17 of our saddles' energies from the gas were set against experiments, mostly for small molecules on silicon and metals, r²SCAN+rVV10 was off by 0.38 eV on average (70% of their mean size), and too low in 16. On the same structures the error was 0.30 eV (55%) in rev-vdW-DF2, 0.28 eV (51%) in RPBE. RPBE has no dispersion term, so can put a state that dispersion binds, as it does a large adsorbed molecule, far too high. The methods' agreement is therefore also counted without it. A value “on a cluster” is a hybrid's on the slab, corrected to the named method on a cluster that is cut from it, and so isn't independent of that hybrid's."}, {"for": ["Si, at a surface Si atom"], "about": "Plane-wave PAW DFT on slabs in the DFT code, with no zero-point terms. A learned potential proposed the structures, r²SCAN+rVV10 converged them, and any other method is a single point on those. This sort of step hasn't been checked against measurements. Where 17 of our saddles' energies from the gas were set against experiments, mostly for small molecules on silicon and metals, r²SCAN+rVV10 was off by 0.38 eV on average (70% of their mean size), and too low in 16. On the same structures the error was 0.30 eV (55%) in rev-vdW-DF2, 0.28 eV (51%) in RPBE. RPBE has no dispersion term, so can put a state that dispersion binds, as it does a large adsorbed molecule, far too high. The methods' agreement is therefore also counted without it."}], "members": [{"member": "Ge, at a surface Ge atom", "r²SCAN+rVV10": -0.12, "CCSD(T) on a cluster": -0.16, "HSE06-D3(BJ)": -0.22, "rev-vdW-DF2": -0.13, "RPBE": 0.08, "ωB97M-V": -0.16}, {"member": "Si, at a surface Si atom", "note": "Its own record lists a doubt.", "r²SCAN+rVV10": -0.12, "HSE06-D3(BJ)": -0.22, "rev-vdW-DF2": -0.14, "RPBE": 0.09, "ωB97M-V": -0.17}], "agreement": {"margin": 0.03, "all methods but CCSD(T) on a cluster and RPBE": {"on_each_member's_sign": {"agree": 2, "disagree": 0}, "on_each_pair's_order": {"agree": 0, "disagree": 0, "too_close_to_tell": 1}}, "all methods": {"on_each_member's_sign": {"agree": 0, "disagree": 2}, "on_each_pair's_order": {"agree": 0, "disagree": 0, "too_close_to_tell": 1}}, "HSE06-D3(BJ) against r²SCAN+rVV10": {"on_each_member's_sign": {"agree": 2, "disagree": 0}, "on_each_pair's_order": {"agree": 0, "disagree": 0, "too_close_to_tell": 1}, "mean_difference": -0.1, "mean_absolute_difference_as_percent_of_the_mean_size": 83.3, "mean_absolute_difference_in_changes_between_members_as_percent_of_their_mean_size": null}, "rev-vdW-DF2 against r²SCAN+rVV10": {"on_each_member's_sign": {"agree": 2, "disagree": 0}, "on_each_pair's_order": {"agree": 0, "disagree": 0, "too_close_to_tell": 1}, "mean_difference": -0.015, "mean_absolute_difference_as_percent_of_the_mean_size": 12.5, "mean_absolute_difference_in_changes_between_members_as_percent_of_their_mean_size": null}, "ωB97M-V against r²SCAN+rVV10": {"on_each_member's_sign": {"agree": 2, "disagree": 0}, "on_each_pair's_order": {"agree": 0, "disagree": 0, "too_close_to_tell": 1}, "mean_difference": -0.045, "mean_absolute_difference_as_percent_of_the_mean_size": 37.5, "mean_absolute_difference_in_changes_between_members_as_percent_of_their_mean_size": null}, "RPBE against r²SCAN+rVV10": {"on_each_member's_sign": {"agree": 0, "disagree": 2}, "on_each_pair's_order": {"agree": 0, "disagree": 0, "too_close_to_tell": 1}, "mean_difference": 0.205, "mean_absolute_difference_as_percent_of_the_mean_size": 170.8, "mean_absolute_difference_in_changes_between_members_as_percent_of_their_mean_size": null}}}, {"quantity": "the reaction energy, in eV", "methods_and_checks": [{"for": ["Ge, at a surface Ge atom"], "about": "Plane-wave PAW DFT on slabs in the DFT code, with no zero-point terms. A learned potential proposed the structures, r²SCAN+rVV10 converged them, and any other method is a single point on those. This sort of step hasn't been checked against measurements. Where 17 of our saddles' energies from the gas were set against experiments, mostly for small molecules on silicon and metals, r²SCAN+rVV10 was off by 0.38 eV on average (70% of their mean size), and too low in 16. On the same structures the error was 0.30 eV (55%) in rev-vdW-DF2, 0.28 eV (51%) in RPBE. RPBE has no dispersion term, so can put a state that dispersion binds, as it does a large adsorbed molecule, far too high. The methods' agreement is therefore also counted without it. A value “on a cluster” is a hybrid's on the slab, corrected to the named method on a cluster that is cut from it, and so isn't independent of that hybrid's."}, {"for": ["Si, at a surface Si atom"], "about": "Plane-wave PAW DFT on slabs in the DFT code, with no zero-point terms. A learned potential proposed the structures, r²SCAN+rVV10 converged them, and any other method is a single point on those. This sort of step hasn't been checked against measurements. Where 17 of our saddles' energies from the gas were set against experiments, mostly for small molecules on silicon and metals, r²SCAN+rVV10 was off by 0.38 eV on average (70% of their mean size), and too low in 16. On the same structures the error was 0.30 eV (55%) in rev-vdW-DF2, 0.28 eV (51%) in RPBE. RPBE has no dispersion term, so can put a state that dispersion binds, as it does a large adsorbed molecule, far too high. The methods' agreement is therefore also counted without it."}], "members": [{"member": "Ge, at a surface Ge atom", "r²SCAN+rVV10": -0.43, "CCSD(T) on a cluster": -0.44, "HSE06-D3(BJ)": -0.53, "rev-vdW-DF2": -0.47, "RPBE": -0.2, "ωB97M-V": -0.39}, {"member": "Si, at a surface Si atom", "note": "Its own record lists a doubt.", "r²SCAN+rVV10": -0.32, "HSE06-D3(BJ)": -0.44, "rev-vdW-DF2": -0.36, "RPBE": -0.06, "ωB97M-V": -0.29}], "agreement": {"margin": 0.03, "all methods but CCSD(T) on a cluster and RPBE": {"on_each_member's_sign": {"agree": 2, "disagree": 0}, "on_each_pair's_order": {"agree": 1, "disagree": 0}}, "all methods": {"on_each_member's_sign": {"agree": 2, "disagree": 0}, "on_each_pair's_order": {"agree": 1, "disagree": 0}}, "HSE06-D3(BJ) against r²SCAN+rVV10": {"on_each_member's_sign": {"agree": 2, "disagree": 0}, "on_each_pair's_order": {"agree": 1, "disagree": 0}, "mean_difference": -0.11, "mean_absolute_difference_as_percent_of_the_mean_size": 29.3, "mean_absolute_difference_in_changes_between_members_as_percent_of_their_mean_size": 18.2}, "rev-vdW-DF2 against r²SCAN+rVV10": {"on_each_member's_sign": {"agree": 2, "disagree": 0}, "on_each_pair's_order": {"agree": 1, "disagree": 0}, "mean_difference": -0.04, "mean_absolute_difference_as_percent_of_the_mean_size": 10.7, "mean_absolute_difference_in_changes_between_members_as_percent_of_their_mean_size": 0.0}, "ωB97M-V against r²SCAN+rVV10": {"on_each_member's_sign": {"agree": 2, "disagree": 0}, "on_each_pair's_order": {"agree": 1, "disagree": 0}, "mean_difference": 0.035, "mean_absolute_difference_as_percent_of_the_mean_size": 9.3, "mean_absolute_difference_in_changes_between_members_as_percent_of_their_mean_size": 9.1}, "RPBE against r²SCAN+rVV10": {"on_each_member's_sign": {"agree": 2, "disagree": 0}, "on_each_pair's_order": {"agree": 1, "disagree": 0}, "mean_difference": 0.245, "mean_absolute_difference_as_percent_of_the_mean_size": 65.3, "mean_absolute_difference_in_changes_between_members_as_percent_of_their_mean_size": 27.3}}}]}